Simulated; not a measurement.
{"formula": "GaAlO3", "space_group": "C2/m", "property": "point defect", "of": {"defect": "N on O's site", "site": ["O", "4i", 0.4988, 0, 0.2409]}, "method": {"name": "HSE06 supercell at one k-point, with the atoms relaxed from where r²SCAN left them after a search in PBEsol, and corrected for its size, with r²SCAN's changes of energy in a larger supercell of 190 atoms", "program": "VASP 6.6.1, with our DFT code for the band gap and the permittivities, and pydefect 0.10.1 for the correction", "known_error": "Only two deep acceptors' levels were checked, which were 0.06 and 0.13 eV deeper than measured; those tests had no larger supercell and no relaxation in the hybrid."}, "notes": ["Only the nearest neighbours are listed, so longer bonds may be left out. An element's sites are numbered in the order in which the structure lists them.", "The remaining notes are on the crystal's structure and ground state.", "The gap in r²SCAN is typically 20 to 30% too narrow, by our tests."], "caution": "Some of these results are doubtful; see the notes after them.", "structure": {"cell": {"a": 12.003, "b": 2.954, "c": 5.724, "beta": 104.26}, "sites": [["Ga", "4i", 0.0915, 0, 0.2969], ["Al", "4i", 0.3399, 0, 0.1816], ["O", "4i", 0.1651, 0, 0.6174], ["O", "4i", 0.1751, 0, 0.0611], ["O", "4i", 0.4988, 0, 0.2409]], "relaxed_in": "r²SCAN", "starting_structure": "an ordered model of a disordered alloy, made by putting other elements into a structure from the Materials Project or the Crystallography Open Database and relaxing it with the learned potential PET-OMat"}, "values": {"host_band_gap_eV": 5.19, "stable_charges": [1, 0, -1], "transition_levels": [{"charges": "+1/0", "above_valence_band_eV": 1.48, "below_conduction_band_eV": 3.71}, {"charges": "0/-1", "above_valence_band_eV": 3.05, "below_conduction_band_eV": 2.14}], "capture_of_a_carrier": {"charge_before": -1, "captures": "hole", "zero_phonon_line_eV": 3.05, "relaxation_energy_eV": 1.16, "mean_phonon_energy_meV": 70, "huang_rhys_factor": 16.5, "classical_barrier_to_nonradiative_capture_eV": 0.77, "emission_peak_if_radiative_eV": 1.89, "emission_width_at_300_K_eV": 0.72}}, "ground_state": {"method": "r²SCAN", "program": "our DFT code", "energy_above_hull_meV_per_atom": 2, "magnetic_order": "none"}, "notes_on_the_results": {"notes": ["Charges from +1 to −1 were calculated, in a supercell of 100 atoms whose images lie 10.3 Å apart. There, at one mean-value k-point, away from Γ, VASP relaxed 82 defect structures with PBEsol, and then, with r²SCAN, the best at each charge that the defect held. A relaxation stops, often at its first step in the second functional, once it is predicted to gain under 4 meV more in the first or 8 meV in the second, and that gain is counted. One that runs out of steps may have up to 50 meV left. The size correction (after Kumagai and Oba) uses a static permittivity of 8.4 to 11.1 by axis. Each of three sites of O had its own search through the charges. The numbers here are for the site O3, on which the defect costs least in r²SCAN, to within 0.05 eV, at a charge of 0.", "VASP then relaxed the perfect cell and three of the defect's structures in HSE06, on the same lattice. The perfect cell's atoms moved by up to 0.01 Å, which gained 0.04 eV, and the defect's structures were given the same moves beforehand. The valence-band top is the perfect cell's highest level, moved by r²SCAN's step from its k-point to the true top. The gap of 5.19 eV is HSE06's by our DFT code on r²SCAN's structure, plus the 0.05 eV by which relaxing widened it at the cell's k-point.", "With r²SCAN, VASP also relaxed the states that are stable or nearly so in a larger supercell, of 190 atoms whose images lie 13.1 Å apart, and corrected them likewise. That changed their energies by −0.04 eV at +1, −0.01 eV at 0 and −0.03 eV at −1. HSE06 wasn't run in that cell, and its energies at those charges are given the same changes.", "As the Fermi level rises through the gap, the defect's charge goes from +1 to 0, then −1. (+1/0) lies 1.48 eV above the valence-band top and 3.71 eV below the conduction-band bottom. (0/−1) lies 3.05 eV above the valence-band top and 2.14 eV below the conduction-band bottom.", "Counting from the valence-band top, the study from r²SCAN's energies, in HSE06's gap of 5.14 eV on r²SCAN's structure, has (+1/0) at 1.27 eV; (0/−1) at 3.14 eV.", "At a charge of −1, it has 2 Ga at 1.79 Å and 1 Al at 1.80 Å, where O had 2 Ga at 1.82 Å and 1 Al at 1.86 Å. At a charge of 0, with one unpaired electron and 80% of the atoms' spin on one N, it has 2 Ga at 1.86 Å and 1 Al at 1.91 Å, where O had 2 Ga at 1.82 Å and 1 Al at 1.86 Å. At a charge of +1, it has 1 O at 1.52 Å, 2 Ga at 1.94 Å and 1 Al at 2.01 Å, where O had 2 Ga at 1.82 Å and 1 Al at 1.86 Å, and lies 0.6 Å off the site.", "The defect's own relaxation in HSE06 gained 0.01 eV at +1, 0.02 eV at 0 and 0.01 eV at −1.", "At a charge of −1 the defect can capture a hole from the valence-band top, which frees 3.05 eV. The atoms then move, by 1.7 amu^½ Å in mass-weighted distance, and give 1.16 eV to phonons, so the emission peaks at 1.89 eV. Of that relaxation, 0.40 eV is the correction for the cell's size, mostly for the ions' polarisation beyond it. The motion and its forces are only those within the cell. By the forces that set off that motion, the phonons' mean energy is 70 meV, and so the Huang–Rhys factor is 17. That makes the band 0.67 eV wide at half its height in the cold, and 0.72 eV at 300 K. The two states' parabolas cross 0.77 eV up, which is the classical barrier to capture without light. Any error in HSE06's gap passes into these energies. Stiff modes rule the phonons' mean energy, so the Huang–Rhys factor is a lower bound. In our one test, HSE06 put the emission of C in GaN 0.6 eV too low.", "The levels on the other sites are only for information, and are from r²SCAN's energies in the first supercell, counted from HSE06's valence-band top. On O2 it costs 0.38 eV more in mid-gap, and has (+3/+2) at 0.27 eV; (+2/0) at 0.89 eV; (0/−1) at 1.96 eV. On O1 it costs 0.37 eV more in mid-gap, and has (+3/+2) at 0.25 eV; (+2/0) at 1.13 eV; (0/−1) at 3.01 eV.", "HSE06 often makes so wide a gap too narrow, by a few tenths of an eV or, in the widest, by over 2 eV, so levels may lie further from one edge or both than is given, and one just inside the true gap may be missed."]}, "run_times": {"this_property": ["Our DFT code, r²SCAN single point (10 atoms, 96 k-points): 6 s on 4 vCPUs (AMD EPYC).", "Our DFT code, HSE06 single point with band energies (10 atoms, 80 k-points, bands at 3 k-points): 32 s on 16 vCPUs (AMD EPYC).", "Our DFT code, r²SCAN single point with band energies (10 atoms, 200 k-points, bands at 4 k-points): 9 s on 4 vCPUs (AMD EPYC).", "Our DFT code, r²SCAN DFPT Γ-point phonons, permittivity and Born charges with their ground state (10 atoms, 96 k-points, further k-points of its own for the field's response): 14 s on 16 vCPUs (AMD EPYC).", "pydefect, finite-size charge corrections, 86 runs: 2 to 4 s each on 4 vCPUs, summing to 3.9 min.", "Its runs, timed or not, include those on the perfect crystal, and the semilocal search for the defect's structures."]}}